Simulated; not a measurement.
{"formula": "Tl2CuCdBr5", "space_group": "Cmc2_1", "property": "Bader charges", "method": {"name": "r²SCAN+rVV10, with Bader's analysis of the density", "program": "our DFT code", "known_error": "In our tests on over 100 crystals, our DFT code's and VASP's mean charges of an element differed by 0.01 e in the median, and by about 0.3 e at most, in perchlorates, where our DFT code's match a calculation with all the electrons."}, "notes": ["Sites are numbered by element in the order of the structure's list, and are given only where an element's atoms differ by 0.05 e or more.", "A Bader charge is not an oxidation state: in a salt it's usually smaller, and in an alloy it also counts how the atoms share the space.", "Our own script averages the atoms' charges, and gives any maximum of the density on a bond between two like atoms of a non-metal or metalloid to those atoms.", "The values leave out spin–orbit coupling.", "The remaining notes are on the crystal's structure and ground state.", "r²SCAN binds monovalent Cu in halides too weakly against divalent Cu and the metal, by 0.3 to 0.5 eV for each Cu atom in our tests against measurement. So it makes the real CuCl, CuBr and CuI unstable, and halides with less Cu too stable.", "r²SCAN+rVV10 puts Cu's and Ag's filled d levels too high, so such a compound's gap is typically 1 to 2 eV too narrow, and can close."], "structure": {"cell": {"a": 4.14, "b": 18.538, "c": 13.565}, "sites": [["Tl", "4a", 0, 0.1195, 0], ["Tl", "4a", 0, 0.1249, 0.3656], ["Cu", "4a", 0, 0.45, 0.279], ["Cd", "4a", 0, 0.1992, 0.6738], ["Br", "4a", 0, 0.0479, 0.6827], ["Br", "4a", 0, 0.3004, 0.0369], ["Br", "4a", 0, 0.308, 0.3173], ["Br", "4a", 0, 0.3464, 0.6816], ["Br", "4a", 0, 0.4957, 0.9369]], "relaxed_in": "r²SCAN+rVV10", "starting_structure": "a calculated one from the Alexandria database"}, "values": {"mean_charges_e": {"Tl": 0.69, "Cu": 0.52, "Cd": 1.08, "Br": -0.59}, "charges_of_unlike_sites_e": {"Br1": -0.56, "Br2": -0.6, "Br3": -0.61, "Br4": -0.61, "Br5": -0.59}, "mean_basin_volumes_Å3": {"Tl": 29.9, "Cu": 15.6, "Cd": 17.2, "Br": 33.5}}, "ground_state": {"method": "r²SCAN+rVV10", "program": "our DFT code", "energy_above_hull_meV_per_atom": 20, "magnetic_order": "none"}, "run_times": {"this_property": ["Our DFT code, r²SCAN+rVV10 single point with Bader charges (18 atoms, 80 k-points): 31 s on 16 vCPUs (Intel Xeon)."]}}